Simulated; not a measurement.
{"formula": "SiO2", "space_group": "P4_12_12", "property": "infrared spectrum", "method": {"name": "r²SCAN, from the harmonic vibrations at Γ and the Born charges", "program": "dft", "known_error": "In our tests of r²SCAN on 200 measured infrared and Raman lines of 41 crystals, half of the frequencies were within 1.6% and nine in ten within 7%, soft ones worst, but no intensity was compared with a measurement."}, "notes": ["By symmetry, the optical modes are 4A1 + 5B1 + 4B2, seen in Raman spectra alone; 4A2, seen in infrared spectra alone; and 8E, seen in both Raman and infrared spectra.", "The lines are at their harmonic, transverse frequencies. Stability away from Γ wasn't calculated. Intensities are areas, averaged over directions and for a mole of the formula as it's written. A relative one has the largest as 100, and is null where symmetry forbids the line. Brackets give the direction of the field that is absorbed. Only the main shares of the kinetic energy are given. A line with no motion named may still stretch bonds.", "The remaining notes are on the crystal's structure and ground state.", "A real form can lie above another if it is made at high pressure or temperature. DFT can also misrank two forms, as r²SCAN puts rutile above anatase, and hcp Co above bcc.", "The gap in r²SCAN is typically 20 to 30% too narrow, by our tests."], "caution": "The crystal's structure or ground state is in some doubt; see the notes after the results.", "values": {"infrared_active_lines": 12, "strongest_line_cm-1": 1085, "its_intensity_km_per_mol": 1205, "total_intensity_km_per_mol": 2444, "highest_polar_longitudinal_frequency_cm-1": 1246, "lines": [{"frequency_cm-1": 48, "symmetry": "B1", "relative_intensity": null, "raman_active": true, "kinetic_energy": "O 98%"}, {"frequency_cm-1": 119, "symmetry": "B1", "relative_intensity": null, "raman_active": true, "kinetic_energy": "O 67%, Si 33%"}, {"frequency_cm-1": 151, "symmetry": "E (⊥ c)", "relative_intensity": 0, "raman_active": true, "kinetic_energy": "O 87%"}, {"frequency_cm-1": 228, "symmetry": "A1", "relative_intensity": null, "raman_active": true, "kinetic_energy": "Si 51%, O 49%"}, {"frequency_cm-1": 273, "symmetry": "E (⊥ c)", "relative_intensity": 0, "raman_active": true, "kinetic_energy": "O 100%"}, {"frequency_cm-1": 283, "symmetry": "B2", "relative_intensity": null, "raman_active": true, "kinetic_energy": "O 91%"}, {"frequency_cm-1": 293, "symmetry": "A2 (∥ c)", "relative_intensity": 2, "raman_active": false, "kinetic_energy": "O 85%"}, {"frequency_cm-1": 366, "symmetry": "A1", "relative_intensity": null, "raman_active": true, "kinetic_energy": "O 98%"}, {"frequency_cm-1": 378, "symmetry": "B1", "relative_intensity": null, "raman_active": true, "kinetic_energy": "Si 52%, O 48%"}, {"frequency_cm-1": 382, "symmetry": "E (⊥ c)", "relative_intensity": 3, "raman_active": true, "kinetic_energy": "O 78%, Si 22%"}, {"frequency_cm-1": 419, "symmetry": "A1", "relative_intensity": null, "raman_active": true, "kinetic_energy": "O 76%, Si 24%"}, {"frequency_cm-1": 444, "symmetry": "B2", "relative_intensity": null, "raman_active": true, "kinetic_energy": "O 95%"}, {"frequency_cm-1": 470, "symmetry": "E (⊥ c)", "relative_intensity": 27, "raman_active": true, "kinetic_energy": "O 71%, Si 29%"}, {"frequency_cm-1": 495, "symmetry": "A2 (∥ c)", "relative_intensity": 10, "raman_active": false, "kinetic_energy": "O 69%, Si 31%"}, {"frequency_cm-1": 617, "symmetry": "E (⊥ c)", "relative_intensity": 4, "raman_active": true, "kinetic_energy": "Si 62%, O 38%"}, {"frequency_cm-1": 782, "symmetry": "B1", "relative_intensity": null, "raman_active": true, "kinetic_energy": "Si 89%", "motion": "stretches Si–O"}, {"frequency_cm-1": 786, "symmetry": "B2", "relative_intensity": null, "raman_active": true, "kinetic_energy": "Si 85%"}, {"frequency_cm-1": 787, "symmetry": "A2 (∥ c)", "relative_intensity": 8, "raman_active": false, "kinetic_energy": "Si 83%, O 17%"}, {"frequency_cm-1": 793, "symmetry": "E (⊥ c)", "relative_intensity": 0, "raman_active": true, "kinetic_energy": "Si 82%, O 18%", "motion": "stretches Si–O"}, {"frequency_cm-1": 1082, "symmetry": "A1", "relative_intensity": null, "raman_active": true, "kinetic_energy": "O 77%, Si 23%", "motion": "stretches Si–O"}, {"frequency_cm-1": 1085, "symmetry": "E (⊥ c)", "relative_intensity": 100, "raman_active": true, "kinetic_energy": "O 77%, Si 23%", "motion": "stretches Si–O"}, {"frequency_cm-1": 1085, "symmetry": "B1", "relative_intensity": null, "raman_active": true, "kinetic_energy": "O 77%, Si 23%", "motion": "stretches Si–O"}, {"frequency_cm-1": 1088, "symmetry": "A2 (∥ c)", "relative_intensity": 47, "raman_active": false, "kinetic_energy": "O 76%, Si 24%", "motion": "stretches Si–O"}, {"frequency_cm-1": 1135, "symmetry": "B2", "relative_intensity": null, "raman_active": true, "kinetic_energy": "O 100%", "motion": "stretches Si–O"}, {"frequency_cm-1": 1199, "symmetry": "E (⊥ c)", "relative_intensity": 2, "raman_active": true, "kinetic_energy": "O 78%, Si 22%", "motion": "stretches Si–O"}]}, "structure": {"cell": {"a": 4.984, "c": 6.926}, "sites": [["Si", "4a", 0.1982, 0.1982, 0], ["O", "8b", 0.1081, 0.7616, 0.4309]], "relaxed_in": "r²SCAN", "starting_structure": "a measured one from the Crystallography Open Database"}, "measured": ["The measured highest infrared-active phonon that isn't an LO mode is 1196 cm⁻¹, by infrared spectroscopy, on a powder (quoted by Coh and Vanderbilt, arXiv:0806.3737, 2008).", "A measured frequency includes anharmonicity, which a harmonic one leaves out, and a mode that the measurement doesn't see can lie higher."], "ground_state": {"method": "r²SCAN", "program": "dft", "energy_above_hull_meV_per_atom": 7, "magnetic_order": "none"}, "notes_on_the_results": {"notes": ["The measured lines, matched by symmetry and order, are as quoted by Coh and Vanderbilt (arXiv:0806.3737).", "The Born charges, as means over directions and each element's atoms, are 3.34 for Si and −1.67 for O.", "The remaining notes are on the crystal's structure and ground state.", "The crystal lies 7 meV per atom above another structure of this formula, a measured one (COD 9005017) in space group P3_221."]}, "run_times": {"this_property": ["r²SCAN DFPT Γ-point phonons, permittivity and Born charges with their ground state (12 atoms, 64 k-points, 64-point k-mesh for the density and further k-points of its own for the field's response): 19 s on 16 vCPUs (AMD EPYC)."]}}